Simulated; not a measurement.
{"formula": "GdScH2Cl4", "space_group": "P-6m2", "property": "refractive index and optical absorption", "method": {"name": "r²SCAN+rVV10 by independent particles, moved to HSE06's gap, without excitons, local fields, phonons or spin–orbit coupling", "program": "dft", "known_error": "We have no test on magnets, and in our tests on 54 other crystals with direct gaps over 1.2 eV, it missed the refractive index measured below the gap by 3% on average."}, "notes": ["In a magnet one shift for all transitions is crude, and those within an ion's own shell, which colour many such crystals, are missing. Local fields would lower the index and the absorption most for light polarised perpendicular to its layers. In our tests on four layered semiconductors, that index less the one within the layers was 0.2 to 0.6 too high, so a large birefringence may be half the real one, and a small one many times too small or of the wrong sign. r²SCAN+rVV10 misplaces the f levels of Gd, so the transitions from or to them are unreliable.", "The onsets rest on HSE06's gap, which is too narrow in such halides, and leave out excitons, which lower a real edge and so take back part of that error. In our tests on five, that gap lay from 1.5 eV under the measured edge of absorption to 0.3 above it.", "The remaining notes are on the crystal's structure and ground state.", "The gap of a halide in r²SCAN+rVV10 is typically 25 to 35% too narrow, by our tests.", "r²SCAN+rVV10 can choose the wrong magnetic order, or give one to a crystal that really has none."], "structure": {"cell": {"a": 3.631, "c": 12.915}, "sites": [["Gd", "1a", 0, 0, 0], ["Sc", "1b", 0, 0, 0.5], ["H", "1c", "1/3", "2/3", 0], ["H", "1f", "2/3", "1/3", 0.5], ["Cl", "2h", "1/3", "2/3", 0.372], ["Cl", "2i", "2/3", "1/3", 0.1402]], "relaxed_in": "r²SCAN+rVV10", "starting_structure": "a calculated one from the Open Quantum Materials Database"}, "values": {"refractive_index_at_long_wavelengths": 2.05, "electronic_permittivity": 4.18, "refractive_index_at_589_nm": 2.11, "refractive_index_at_589_nm_by_polarisation": {"across c": 2.17, "along c": 1.98}, "birefringence_at_long_wavelengths": 0.158, "birefringence_at_589_nm": 0.19, "abbe_number": 23, "onset_of_direct_absorption_at_1_per_μm_eV": 4.21, "onset_above_band_gap_eV": 0.0, "onset_of_direct_absorption_at_10_per_μm_eV": 4.22, "direct_absorption_at_589_nm_per_μm": 0, "efficiency_of_an_ideal_solar_cell_0.5_μm_thick_by_direct_absorption_percent": 0.0}, "ground_state": {"method": "r²SCAN+rVV10", "program": "dft", "energy_above_hull_meV_per_atom": 33, "magnetic_order": "antiferromagnetic"}, "notes_on_the_results": {"notes": ["Every transition is moved up by 0.80 eV, which makes the least direct gap 4.21 eV, as in HSE06. That is also its band gap.", "The transition across r²SCAN+rVV10's least direct gap is allowed: its Kane energy 2|p|²/m is 3.10 eV, as a mean over polarisations (4.6 across c and 0.00 along c). That is summed over the 2 transitions within about 0.03 eV of the lowest.", "Some polarisation reaches 1 per μm at 4.21 eV, and at 4.87 eV all of them do, a spread of 0.67 eV. By axis, it is first reached at 4.21 eV across c and 4.87 eV along c.", "Up to 11 eV, the mean ε₂, smoothed by 0.1 eV, has peaks of 2.2 at 4.4 eV, 3.7 at 5.2 eV, 5.3 at 7.2 eV and 4.7 at 9.9 eV."]}, "run_times": {"this_property": ["HSE06 single point with band energies (16 atoms, 20 k-points, bands at 6 k-points, spin-polarised): 36 s on 16 vCPUs (AMD EPYC).", "r²SCAN+rVV10 single point with independent-particle optics (16 atoms, 150 k-points, 152 bands, k·p interpolation between the k-points, spin-polarised): 76 s on 16 vCPUs (Intel Xeon).", "r²SCAN+rVV10 single point with independent-particle optics (16 atoms, 150 k-points, 1 k-point for the optics, 63 empty bands, spin-polarised): 46 s on 16 vCPUs (Intel Xeon).", "Together these used 42 vCPU-minutes."]}}